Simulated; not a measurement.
{"formula": "Cu2CdGeTe2Se2", "space_group": "Fmm2", "property": "surface energy and work function", "of": {"face": "(0 0 1)", "terminations": ["half a plane of Cu, with 2 Se at 1.16 Å beneath it as cut", "half a plane of Cu, with 2 Te at 1.43 Å beneath it as cut"]}, "method": {"name": "r²SCAN+rVV10 on a slab", "program": "dft", "known_error": "In our r²SCAN tests, work functions were 0.2 eV too low on average and up to 0.7 (37 faces of 16 crystals), and five elements' mean surface energies within 21% of measurement; compounds' are untested."}, "notes": ["The surface stress is rough: in our test on one face of a metal, it went from 0.8 to 1.9 N/m with the mesh and the thickness.", "The cut leaves half of one plane on each side, and a face that ends in a whole plane can have very different values.", "The cut breaks 5.6 Cu–Se (2.42 Å) and 5.6 Cu–Te (2.54 Å) bonds per nm², for the two new faces together.", "The slab's two sides differ, so its energy and stress are their means, and any pair of numbers is in the order of the terminations.", "The slab is bare and stoichiometric. A learned potential (PET-OMat) chose its cut and starting positions, from which r²SCAN+rVV10 relaxed it, with its middle held. A reconstruction may have been missed, and no other thickness was tried.", "The values leave out spin–orbit coupling.", "The remaining notes are on the crystal's structure and ground state.", "r²SCAN+rVV10 puts Cu's and Ag's filled d levels too high, so such a compound's gap is typically 0.6 to 1.1 eV too narrow, and can close."], "caution": "Some of these results are doubtful; see the notes after them.", "structure": {"cell": {"a": 8.407, "b": 8.452, "c": 11.439}, "sites": [["Cu", "8b", 0.25, 0.25, 0], ["Cd", "4a", 0, 0, 0.2255], ["Ge", "4a", 0, 0, 0.732], ["Te", "8c", 0, 0.2381, 0.8752], ["Se", "8d", 0.2285, 0, 0.6016]], "relaxed_in": "r²SCAN+rVV10", "starting_structure": "a calculated one from the Open Quantum Materials Database", "slab": {"atoms": 24, "thickness_A": 17.2, "surface_cell": {"a": 5.96, "b": 5.96, "gamma": 90.3}}}, "values": {"mean_surface_energy_J_per_m2": 0.45, "work_function_eV": null, "mean_tensile_surface_stress_averaged_over_directions_N_per_m": 0.1, "outer_atoms_move_out_from_slab_middle_A": [{"Cu": -1.1}, {"Cu": -1.27}]}, "ground_state": {"method": "r²SCAN+rVV10", "program": "dft", "energy_above_hull_meV_per_atom": 30, "magnetic_order": "none"}, "notes_on_the_results": {"notes": ["The crystal has next to no gap, but the slab has one of 0.29 eV, and its Fermi level is taken at the middle of that. So its levels are unreliable, and aren't given as values.", "Relaxing moves Cu atoms by up to 1.3 Å, so the values are of a face that has rearranged, and may no longer end as it was cut."]}, "run_times": {"this_property": ["The learned potential PET-OMat, first guess at the structure, which DFT may not use (8 atoms): 9 s on 4 vCPUs (AMD EPYC).", "The learned potential PET-OMat, screening and relaxations of candidate slabs, 3 runs (at most 112 atoms): from 39 s (1 face) to 4.5 min (13 faces) on 16 vCPUs (AMD EPYC), summing to 6.5 min.", "r²SCAN+rVV10 relaxation in a fixed cell, 4 runs (cell with vacuum): from 61 s (24 atoms, 36 k-points, 5 steps) to 7.5 min (48 atoms, 24 k-points, 13 steps) on 16 vCPUs (AMD EPYC), summing to 14 min.", "r²SCAN+rVV10 single point, 7 runs: from 24 s (8 atoms, 1,024 k-points) to 3.1 min (48 atoms, 40 k-points, cell with vacuum) on 16 vCPUs (AMD EPYC), summing to 11 min.", "r²SCAN+rVV10 single point with band energies, 2 runs (cell with vacuum): 1.9 min (24 atoms, 100 k-points, bands at 38 k-points) and 4.0 min (48 atoms, 40 k-points, bands at 17 k-points) on 16 vCPUs (AMD EPYC).", "Together these used 9.9 vCPU-hours.", "These runs were for 4 cuts of its faces together."]}}